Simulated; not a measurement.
{"formula": "BiCl3", "space_group": "Pnma", "property": "effective masses", "method": {"name": "r²SCAN+rVV10 without spin–orbit coupling or phonons, as the bare bands' conductivity masses, averaged over each edge's carriers at 300 K", "program": "The DFT code and BoltzTraP2 26.3.1", "known_error": "Without spin–orbit coupling, masses in compounds of Tl, Pb, Bi, Po or At can be far off, and in our tests on two lead chalcogenides were about four times the measured ones or more."}, "notes": ["A carrier's mass is the harmonic mean over directions.", "The distance to the next band is the least at one k-point, among the states within 0.1 eV of the edge.", "Spin–orbit coupling on its heavy atoms can change the masses markedly.", "Coordinates of k are in the reciprocal axes of the conventional cell.", "The remaining notes are on the crystal's structure and ground state.", "A measured crystal that otherwise matches it is reported with a distortion to a lower symmetry, which the calculated one lacks.", "A real form can lie above another if it is made at high pressure or temperature. DFT can also misrank two forms, as r²SCAN puts rutile above anatase, and hcp Co above bcc.", "Without spin–orbit coupling, the gap in r²SCAN+rVV10 of a compound of Pb, Bi or Po can be far wider than the real one, as it is in PbTe and Bi₂Te₃.", "With spin–orbit coupling a gap in r²SCAN+rVV10 is usually too narrow, so it needn't be nearer the real one than the gap without."], "caution": "Some of these results are doubtful; see the notes after them.", "values": {"electron_mass_mₑ": 0.68, "electron_masses_by_direction_mₑ": {"along b": 0.51, "along c": 0.57, "along a": 1.4}, "electron_density_of_states_mass_mₑ": 1.9, "effective_density_of_conduction_states_at_300_K_per_cm3": 6.4e+19, "conduction_bottom_at": "near k = (0, 0.41, 0.26)", "distance_to_the_next_conduction_band_eV": 0.0, "hole_mass_mₑ": 2.1, "hole_masses_by_direction_mₑ": {"along c": 1.8, "along b": 1.8, "along a": 3.4}, "hole_density_of_states_mass_mₑ": 4.7, "effective_density_of_valence_states_at_300_K_per_cm3": 2.5e+20, "valence_top_at": "near k = (0.25, 0.44, 0)", "distance_to_the_next_valence_band_eV": 0.0}, "structure": {"cell": {"a": 7.525, "b": 8.826, "c": 6.256}, "sites": [["Bi", "4c", 0.07, 0.25, 0.0145], ["Cl", "4c", 0.4545, 0.25, 0.8638], ["Cl", "8d", 0.1757, 0.5619, 0.8569]], "relaxed_in": "r²SCAN+rVV10", "starting_structure": "a measured one from the Crystallography Open Database"}, "ground_state": {"method": "r²SCAN+rVV10", "program": "dft", "energy_above_hull_meV_per_atom": 10, "magnetic_order": "none"}, "notes_on_the_results": {"notes": ["With spin–orbit coupling the conduction bottom is at Γ, so the electrons' masses may differ from these.", "A check of the slopes at some points suggests that the interpolation makes the electrons about 8% too heavy.", "The remaining notes are on the crystal's structure and ground state.", "Its volume ends 6% smaller than in the measured structure from which it began, which is beyond the usual error.", "The crystal's relaxation began in space group Pna2_1 with 16 atoms in the primitive cell, and ended within 0.03 Å of the higher symmetry of space group Pnma.", "The crystal lies 10 meV per atom above another structure of this formula, one from our own calculations in space group Cmc2_1."]}, "run_times": {"this_property": ["r²SCAN+rVV10 single point with band energies, 6 runs (16 atoms, 24 k-points): from 8 s (bands at 30 k-points) to 1.9 min (bands at 255 k-points) on 16 vCPUs, summing to 5.5 min.", "r²SCAN+rVV10 single point with band energies (16 atoms, 24 k-points, bands at 1 k-point): 18 s on 4 vCPUs (Intel Xeon).", "BoltzTraP2, band interpolation and Boltzmann transport (16 atoms, 14 bands, 678 irreducible k-points): 14 s on 4 vCPUs (Intel Xeon).", "Together these used 90 vCPU-minutes."]}}